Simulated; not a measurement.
{"formula": "CePdGa6", "space_group": "P4/mmm", "property": "magnetic moments under pressure", "method": {"name": "r²SCAN, from cells of slightly less and more volume with the shape and atoms relaxed, at 0 K", "program": "dft", "known_error": "In our tests of r²SCAN on three strongly magnetic metals, the net moment's fall with pressure was within 12% of the measured one in two of them, but three times too small in YFe₂, and in 29 crystals whose d ln m/d ln V was 1 or more, another meta-GGA found no magnetic order in half, and typically differed by a factor of two in the rest."}, "notes": ["The remaining notes are on the crystal's structure and ground state.", "r²SCAN leaves the 4f electron of trivalent Ce at the Fermi level, which can make an insulator a metal. A partly filled 4f shell has several states in r²SCAN, and a calculation can end in one that is up to 0.1 eV per atom above the lowest.", "r²SCAN can give a metal moments that are too large, or that the real one lacks, and can choose the wrong order."], "caution": "Some of these results are doubtful; see the notes after them.", "values": {"log_moment_slope_with_log_volume": 0.42, "hydrostatic_bulk_modulus_GPa": 87.3}, "structure": {"cell": {"a": 4.363, "c": 7.866}, "sites": [["Ce", "1a", 0, 0, 0], ["Pd", "1b", 0, 0, 0.5], ["Ga", "2h", 0.5, 0.5, 0.1522], ["Ga", "4i", 0, 0.5, 0.3282]], "relaxed_in": "r²SCAN", "starting_structure": "a calculated one from the Materials Project"}, "ground_state": {"method": "r²SCAN", "program": "dft", "energy_above_hull_meV_per_atom": 0, "magnetic_order": "ferromagnetic", "kind_of_order_is_decided_in_this_method": false}, "notes_on_the_results": {"notes": ["With 2% less and more volume (steps of 0.02 in ln V), and the shape and atoms relaxed, in the same magnetic order, the pressure changes by +1.83 and −1.66 GPa, which is a bulk modulus of 87.3 GPa. Each 1% of volume changes a by 0.37% and c by 0.25%.", "The integral of the spin density's size, which is 0.14 μB per atom, changes by −0.79% when squeezed and by +0.89% when stretched, so d ln m/d ln V is 0.42. The net moment changes by −0.003 and +0.005 μB per formula unit.", "Its elastic constants didn't settle whether the structure is mechanically stable, and these results are for it with its symmetry kept.", "The remaining notes are on the crystal's structure and ground state.", "The magnetic order is undecided, since the lowest states are too close to rank with confidence.", "A distortion to a lower symmetry strains the crystal by up to 0.5%, which is averaged out in the structure that is given."]}, "run_times": {"this_property": ["r²SCAN relaxation in a fixed cell, 8 runs (16 atoms, 288 k-points, spin-polarised): from 2.4 min (2 steps) to 3.0 min (3 steps) on 16 vCPUs (AMD EPYC), summing to 22 min."]}}